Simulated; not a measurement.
{"material": "amorphous SiO₂/largely crystalline HfO₂ with an oxide layer of 75% Lu and 25% Ga", "family": "dipole layers between amorphous silica and largely crystalline hafnia", "design": {"dopant": "Ga", "codopant": "Lu", "share": 75}, "added_cations_1e14_per_cm2": {"Ga": 1.81, "Lu": 5.44}, "method": "Learned potentials made this structure. NEP89 quenched the two films, and PET-MAD relaxed them, and then, with every mass set to 25 u, melted the middle of the stack at 5000 K, held it at 3200 K for 4.5 ps, cooled it to 1400 K in 9 ps and then to 100 K, and relaxed it. r²SCAN at 500 eV (PAW, Γ point, dipole correction) then relaxed it for up to 12 steps, towards 0.12 eV/Å. Atoms tagged 0 stayed where the potentials put them, and those tagged 2 moved as one body. The undoped stacks' and crystalline oxides' values were calculated beforehand in the DFT code, with the same PAW files. A threshold shift is the vacuum step of a blank, which is the same stack with a layer of HfO₂, less this stack's.", "check_against_measurements": "This method missed its check: for six elements, differences between mean shifts were 0.32 V off, where 0.25 was allowed and predicting no change gives 0.44. That supports a large change's direction, and not its size. The other quantities are unchecked. No measured shift was compared for Ga. No measured shift was compared for Lu.", "limits": "There is no silicon channel, gate metal or fixed charge, and the layer was put at the interface by hand. The potentials have no explicit long-range electrostatics. PET-MAD's energies favour large dipoles more than r²SCAN's do, so it probably exaggerates differences between layers. The slab's free faces can set its gap. The melt's height is fixed by an assumed volume for each oxide, which the added thickness mostly repeats.", "note": "This is one small glass. Its step scatters from glass to glass by 0.6 to 1.2 V, depending on the layer, so only the mean of many is a prediction. A state's shares are as the DFT code divides it among the atoms, and another division would give other shares.", "zero_of_the_shifts": "The blank only adds HfO₂ to HfO₂, which should shift nothing, yet its vacuum step lies 0.26 ± 0.05 V from that of the stack with no layer, for an unknown cause. So the zero of these shifts is unsure by about that much, and those from the blank were mostly more negative than the measured ones. This layer's mean shift is negative from the blank and positive from the stack with no layer, so the calculation doesn't show which way it moves a threshold.", "threshold_shift_of_all_cells_V": {"mean": -0.138, "standard_error": 0.07, "cells": 128, "mean_from_the_stack_with_no_layer": 0.127}, "r2SCAN": {"vacuum_step_hafnia_less_silica_eV": -1.02, "slab_gap_eV": 4.525, "highest_filled_state_shares": {"O": 0.95, "Si": 0.0, "Hf": 0.05, "Lu": 0.0, "Ga": 0.0}, "lowest_empty_state_shares": {"O": 0.43, "Si": 0.01, "Hf": 0.54, "Lu": 0.02, "Ga": 0.0}, "threshold_shift_V": -0.035, "largest_force_left_eV_per_angstrom": 0.113, "dopants": {"Ga": {"effective_coordination_number": 4.44, "oxygen_bond_angstrom": 1.903, "share_of_its_oxygens_on_Si": 0.4, "share_of_its_oxygens_on_Hf": 0.7}, "Lu": {"effective_coordination_number": 5.39, "oxygen_bond_angstrom": 2.191, "share_of_its_oxygens_on_Si": 0.42, "share_of_its_oxygens_on_Hf": 0.62}}, "Si_O_Si_bridges": 40, "oxygens_on_one_Si": 16, "O_O_bonds": 0}, "structure_from_the_learned_potentials": {"cell_angstrom": [10.5, 10.5, 29.0], "elements": "O Si O O O Si Si Si Si O O Si O O Si O O Si O O O Si O O O O O Si Si Si O O O O O Si O Si O Si O O O Si Si O O O Si Si O O Si O Si O O O O O O Si O O Si O O O O O O Si Hf O O Hf O Hf O Hf O O Hf O Hf O O O O O Hf Hf Hf O O Hf O O O Hf O Hf O Hf O O O O Hf Hf Hf Hf O Hf O O O Hf O O O O O Hf O Hf O O O O Hf O O O O Hf O O O O O Hf O O Lu O O O Lu Ga O O O O O O O O O Lu Lu Ga Lu Lu", "tags": "00010110100001111010110111100011010001011100000110011110100001100101011122221121112222111111222122112222111122111222211221212211111221112122221111111111111111111111", "positions_angstrom": [[9.705, 2.914, 5.316], [5.353, 4.503, 6.726], [2.316, 9.972, 5.84], [3.629, 3.562, 11.452], [0.91, 6.389, 7.656], [8.996, 6.457, 11.858], [7.78, 10.477, 16.734], [0.956, 6.766, 6.057], [2.353, 7.48, 11.472], [6.154, 0.969, 7.922], [7.594, 1.298, 5.754], [10.492, 2.656, 8.466], [0.578, 3.699, 7.37], [7.42, 8.672, 10.423], [2.406, 4.539, 11.213], [1.606, 7.321, 10.048], [2.496, 10.138, 10.14], [9.18, 1.547, 6.092], [5.109, 10.046, 10.149], [6.654, 5.392, 6.347], [4.49, 5.789, 19.299], [4.948, 2.726, 11.006], [1.204, 1.643, 8.844], [5.576, 1.863, 12.151], [7.507, 7.078, 12.428], [8.13, 9.416, 17.934], [9.986, 7.539, 12.427], [7.882, 5.614, 7.353], [3.874, 9.891, 6.377], [2.011, 6.292, 8.842], [9.197, 4.879, 12.111], [6.306, 6.336, 9.95], [5.508, 2.968, 6.21], [5.673, 7.05, 14.985], [10.183, 0.298, 5.743], [0.75, 9.684, 6.306], [4.953, 0.424, 5.674], [7.632, 7.278, 9.604], [9.308, 1.839, 7.691], [5.133, 5.516, 15.39], [10.454, 10.158, 10.41], [1.069, 3.911, 11.848], [0.666, 5.363, 5.234], [6.073, 1.426, 6.356], [3.725, 6.947, 6.539], [9.153, 5.271, 6.508], [5.13, 4.514, 8.348], [2.198, 4.879, 9.62], [10.007, 3.582, 11.466], [10.303, 4.247, 6.049], [4.221, 5.457, 6.082], [9.952, 3.364, 9.847], [1.103, 0.024, 9.341], [8.436, 9.872, 12.62], [6.306, 4.773, 9.417], [3.804, 10.355, 7.941], [9.464, 2.316, 12.273], [2.442, 7.147, 5.603], [4.506, 8.368, 6.302], [0.769, 9.697, 7.939], [0.193, 8.203, 5.84], [7.373, 8.786, 12.082], [5.976, 9.029, 12.85], [7.91, 7.113, 8.003], [4.909, 0.551, 8.891], [3.706, 10.485, 12.511], [7.689, 4.542, 8.574], [4.504, 1.945, 9.639], [3.37, 6.848, 8.136], [7.548, 1.512, 17.313], [8.935, 6.576, 10.241], [3.788, 9.776, 11.072], [0.889, 6.392, 23.328], [0.88, 2.39, 21.76], [0.889, 4.915, 21.944], [4.387, 1.138, 23.34], [9.656, 1.187, 19.051], [0.799, 7.691, 19.621], [2.638, 5.242, 23.76], [0.737, 2.517, 19.614], [6.178, 3.627, 20.119], [0.639, 3.98, 18.16], [6.136, 3.801, 22.234], [6.139, 10.49, 23.766], [0.885, 1.135, 23.339], [7.885, 10.169, 21.945], [6.09, 8.627, 20.067], [9.18, 4.75, 16.513], [0.837, 8.616, 17.73], [2.755, 5.972, 11.992], [7.884, 3.19, 16.092], [4.323, 7.751, 19.565], [7.887, 6.391, 23.33], [4.383, 7.639, 21.752], [0.887, 10.17, 21.938], [9.196, 1.191, 13.856], [2.636, 2.432, 23.714], [7.882, 2.391, 21.754], [3.043, 8.304, 15.085], [7.92, 2.163, 19.576], [6.139, 7.681, 23.708], [7.886, 1.14, 23.338], [4.388, 10.166, 21.951], [2.637, 3.8, 22.238], [1.523, 1.189, 18.327], [3.94, 5.739, 16.5], [1.494, 0.226, 16.037], [7.325, 1.892, 14.526], [6.136, 9.053, 22.236], [9.636, 9.056, 22.224], [6.029, 4.825, 18.422], [3.044, 1.305, 16.812], [0.309, 0.044, 13.441], [4.387, 6.386, 23.335], [2.63, 7.684, 23.705], [9.629, 2.436, 23.716], [7.882, 7.641, 21.745], [0.12, 10.456, 17.513], [4.074, 0.425, 15.236], [9.638, 5.246, 23.758], [4.386, 4.915, 21.945], [9.7, 2.65, 15.141], [9.637, 7.686, 23.695], [4.686, 2.008, 19.659], [4.383, 2.387, 21.755], [2.635, 9.052, 22.23], [4.031, 8.259, 17.671], [4.661, 3.259, 18.066], [2.599, 8.679, 20.143], [4.082, 0.665, 18.358], [7.942, 8.006, 19.428], [9.638, 10.492, 23.756], [6.137, 5.24, 23.758], [9.613, 6.512, 19.226], [2.646, 3.279, 20.011], [2.271, 7.33, 16.672], [2.632, 10.489, 23.759], [6.372, 1.026, 19.862], [7.886, 4.918, 21.942], [0.889, 7.64, 21.741], [6.134, 2.432, 23.709], [9.635, 3.803, 22.239], [6.656, 10.012, 15.707], [9.714, 8.924, 20.105], [0.614, 4.085, 15.877], [1.222, 6.033, 15.783], [1.694, 8.572, 12.422], [2.47, 3.142, 16.416], [2.892, 4.532, 18.159], [9.438, 4.887, 18.399], [9.548, 3.608, 20.139], [7.841, 3.748, 18.24], [6.11, 3.847, 10.682], [6.265, 4.576, 16.193], [7.03, 6.541, 18.474], [2.039, 6.477, 18.601], [4.878, 5.008, 13.886], [9.245, 0.092, 15.968], [3.887, 8.097, 11.321], [2.277, 9.991, 14.059], [5.659, 0.627, 13.738], [10.402, 9.336, 12.053], [4.957, 8.82, 15.939], [5.288, 6.775, 12.833]]}, "structure_after_r2SCAN": {"cell_angstrom": [10.5, 10.5, 29.0], "elements": "O Si O O O Si Si Si Si O O Si O O Si O O Si O O O Si O O O O O Si Si Si O O O O O Si O Si O Si O O O Si Si O O O Si Si O O Si O Si O O O O O O Si O O Si O O O O O O Si Hf O O Hf O Hf O Hf O O Hf O Hf O O O O O Hf Hf Hf O O Hf O O O Hf O Hf O Hf O O O O Hf Hf Hf Hf O Hf O O O Hf O O O O O Hf O Hf O O O O Hf O O O O Hf O O O O O Hf O O Lu O O O Lu Ga O O O O O O O O O Lu Lu Ga Lu Lu", "tags": "00010110100001111010110111100011010001011100000110011110100001100101011122221121112222111111222122112222111122111222211221212211111221112122221111111111111111111111", "positions_angstrom": [[9.705, 2.914, 5.316], [5.353, 4.503, 6.726], [2.316, 9.972, 5.84], [3.609, 3.451, 11.456], [0.91, 6.389, 7.656], [9.051, 6.368, 11.829], [7.952, 10.229, 16.515], [0.956, 6.766, 6.057], [2.424, 7.396, 11.421], [6.154, 0.969, 7.922], [7.594, 1.298, 5.754], [10.492, 2.656, 8.466], [0.578, 3.699, 7.37], [7.482, 8.626, 10.407], [2.438, 4.473, 11.17], [1.586, 7.283, 10.051], [2.517, 10.111, 10.103], [9.18, 1.547, 6.092], [5.156, 10.001, 10.092], [6.654, 5.392, 6.347], [4.632, 5.465, 19.04], [4.966, 2.684, 11.007], [1.204, 1.643, 8.844], [5.668, 1.798, 12.08], [7.58, 6.99, 12.388], [8.259, 9.13, 17.686], [10.066, 7.435, 12.379], [7.882, 5.614, 7.353], [3.874, 9.891, 6.377], [2.011, 6.292, 8.842], [9.208, 4.79, 12.1], [6.323, 6.317, 9.97], [5.508, 2.968, 6.21], [5.834, 6.809, 14.815], [10.183, 0.298, 5.743], [0.75, 9.684, 6.306], [4.953, 0.424, 5.674], [7.67, 7.235, 9.602], [9.308, 1.839, 7.691], [5.285, 5.281, 15.176], [10.472, 10.109, 10.385], [1.087, 3.892, 11.818], [0.666, 5.363, 5.234], [6.073, 1.426, 6.356], [3.725, 6.947, 6.539], [9.153, 5.271, 6.508], [5.13, 4.514, 8.348], [2.232, 4.858, 9.59], [10.036, 3.526, 11.432], [10.303, 4.247, 6.049], [4.221, 5.457, 6.082], [9.953, 3.397, 9.812], [1.115, 0.019, 9.33], [8.483, 9.755, 12.594], [6.305, 4.76, 9.416], [3.804, 10.355, 7.941], [9.548, 2.205, 12.158], [2.442, 7.147, 5.603], [4.506, 8.368, 6.302], [0.769, 9.697, 7.939], [0.193, 8.203, 5.84], [7.423, 8.676, 12.06], [6.003, 8.89, 12.78], [7.91, 7.113, 8.003], [4.909, 0.551, 8.891], [3.799, 10.417, 12.417], [7.689, 4.542, 8.574], [4.5, 1.931, 9.632], [3.37, 6.848, 8.136], [7.711, 1.26, 17.095], [8.964, 6.491, 10.213], [3.827, 9.708, 10.987], [1.063, 6.028, 23.053], [1.054, 2.026, 21.485], [1.063, 4.551, 21.669], [4.561, 0.774, 23.065], [9.824, 0.896, 18.8], [0.976, 7.376, 19.338], [2.812, 4.878, 23.485], [0.904, 2.221, 19.36], [6.351, 3.311, 19.845], [0.799, 3.684, 17.891], [6.31, 3.437, 21.959], [6.313, 10.126, 23.492], [1.059, 0.771, 23.065], [8.059, 9.805, 21.671], [6.266, 8.316, 19.81], [9.354, 4.553, 16.261], [1.021, 8.312, 17.46], [2.858, 5.899, 11.93], [8.058, 2.984, 15.889], [4.51, 7.427, 19.306], [8.061, 6.027, 23.056], [4.557, 7.275, 21.478], [1.061, 9.806, 21.664], [9.298, 1.003, 13.698], [2.81, 2.068, 23.439], [8.056, 2.027, 21.479], [3.235, 8.078, 14.844], [8.083, 1.859, 19.294], [6.313, 7.317, 23.433], [8.06, 0.776, 23.063], [4.562, 9.802, 21.676], [2.811, 3.436, 21.963], [1.704, 0.856, 18.157], [4.071, 5.45, 16.259], [1.643, 0.003, 15.867], [7.448, 1.736, 14.353], [6.31, 8.689, 21.961], [9.81, 8.692, 21.949], [6.179, 4.523, 18.173], [3.204, 1.067, 16.657], [0.444, -0.066, 13.307], [4.561, 6.022, 23.06], [2.804, 7.32, 23.43], [9.803, 2.072, 23.441], [8.056, 7.277, 21.47], [0.279, 10.155, 17.311], [4.226, 0.197, 15.109], [9.812, 4.882, 23.483], [4.56, 4.551, 21.67], [9.861, 2.397, 15.0], [9.811, 7.323, 23.42], [4.866, 1.687, 19.402], [4.557, 2.023, 21.48], [2.809, 8.688, 21.955], [4.214, 7.937, 17.422], [4.822, 2.926, 17.782], [2.778, 8.332, 19.872], [4.234, 0.324, 18.161], [8.11, 7.699, 19.169], [9.812, 10.128, 23.481], [6.311, 4.876, 23.484], [9.774, 6.208, 18.988], [2.819, 2.966, 19.747], [2.442, 7.048, 16.393], [2.806, 10.126, 23.484], [6.547, 0.718, 19.594], [8.06, 4.555, 21.668], [1.063, 7.277, 21.467], [6.308, 2.068, 23.434], [9.809, 3.439, 21.964], [6.833, 9.81, 15.46], [9.899, 8.619, 19.815], [0.789, 3.865, 15.6], [1.389, 5.816, 15.429], [1.769, 8.464, 12.377], [2.611, 2.884, 16.174], [3.048, 4.233, 17.915], [9.614, 4.605, 18.142], [9.71, 3.296, 19.877], [8.02, 3.495, 17.992], [6.073, 3.863, 10.693], [6.416, 4.34, 15.959], [7.173, 6.24, 18.234], [2.181, 6.156, 18.297], [4.985, 4.82, 13.666], [9.413, -0.154, 15.759], [3.928, 8.031, 11.184], [2.41, 9.835, 13.953], [5.772, 0.488, 13.624], [10.492, 9.21, 11.976], [5.132, 8.605, 15.726], [5.325, 6.618, 12.66]]}, "run_times": ["melt and quench of 2 cells with the learned potential PET-MAD, 64 runs (164 atoms): 2,304 to 6,166 s each on 4 vCPUs (AMD EPYC, Intel Xeon).", "r²SCAN relaxation, 128 runs (164 atoms): 111 to 1,505 s each on 16 vCPUs (AMD EPYC, Intel Xeon).", "HSE06 single point, 4 runs (164 atoms): 470 to 1,416 s each on 16 vCPUs (AMD EPYC, Intel Xeon)."]}